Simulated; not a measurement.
{"material": "amorphous Al₀.₅Si₀.₅N₁.₁₇ on monolayer MoTe₂", "family": "amorphous insulators on monolayer channels", "design": {"channel": "MoTe2", "host": "Al", "guest": "Si", "share": 0.5, "nitrogen": 1}, "what": "one periodic stack of amorphous Al₀.₅Si₀.₅N₁.₁₇ and monolayer MoTe₂, with two interfaces", "formula": "Al43Mo12H8N103Si43Te24", "method": "A stack is periodic, with one perfect trigonal prismatic sheet of 12 formula units between the two faces of a film of the insulator. The film was melted and quenched alone by the learned potential PET-MAD, with every mass set to 25 u, and four hydrogens on each face, which extra anions balance (two H₂O in an oxide). Restraints kept it within 21 Å, the anions apart, and each hydrogen on an anion near its face. That potential, with D3's dispersion, laid the sheet on the film and set the stack's height. Then r²SCAN+rVV10 relaxed its atoms for up to about eight steps at Γ, and r²SCAN at one other k-point lined up the sheet and the film's middle by the potentials at their atoms. The insulator's edges are medians over 5 cells of the glass alone, which PET-MAD quenched and r²SCAN relaxed. They are from PBE0 with 1/ε∞ of exact exchange, in one snapshot of PET-MAD's zero-point and 300 K vibrations. The sheet is cut from the 2H crystal, as r²SCAN+rVV10 relaxes that. Its edges are the free sheet's in HSE06, each moved as spin–orbit coupling moves r²SCAN's. The code is our DFT code, but for the crystal, the spin–orbit shifts and the glass's ε∞, which are VASP's.", "check_against_measurements": {"summary": "This method failed its check, against 20 barriers for holes by photoemission on MoS₂ and WS₂ of one or more layers. A change of insulator was 1.31 eV off (root mean square), where 0.5 was allowed and predicting no change gives 1.28. The values were 1.0 eV off, and the worst, one each of TiO₂ and ZnO, 2.5 eV. Three changes of channel on silica were 0.95 eV off, against 0.57. Six conduction edges by internal photoemission were from 0.4 eV too low to 1.4 eV too high. These figures are from before hydrogen was tethered to the anions in the melt. The channel's gap, which the barrier for electrons subtracts, is unchecked, as are the density, the permittivity and the bonds.", "properties": {}}, "caveats": ["The barriers rest on the dipoles of the film's faces, which the potential and the assumed amount of hydrogen set, and the standard errors leave that out. The potential feels no long-range field, and nothing keeps a film unpolarised. So a stack's barriers are for the film's middle, between faces whose own can differ by 2 eV. An insulator that is grown on a sheet may meet it quite differently, and its screening of the sheet's gap isn't included.", "A stack has a gap if r²SCAN gives it over 0.3 eV at its one k-point. The others are averaged in, and the mean is unsound if they are the majority.", "By our own rule, a cell is partly crystallised if its cations' strongest Bragg peak is over half a perfect crystal's. Glassy ones have 0.15 to 0.4 of it, and some lie between.", "The hybrid's gaps of these glasses can miss those of real films by about 2 eV either way. Silica's is 9.9 eV against a measured 8.9 (Afanas'ev and Stesmans, 2000).", "The quick quench leaves defects in some films, such as molecules of water, or silicon with under four anions."], "this_stack": {"electron_barrier_ev": 2.39, "hole_barrier_ev": 0.5, "r2scan_gap_at_one_k_point_ev": 0.262}, "mean_of_all_stacks": {"electron_barrier_ev": 1.629, "hole_barrier_ev": 1.261, "percent_with_a_gap": 62.5}, "partly_crystallised": false, "strongest_bragg_peak_of_the_cations": 0.171, "closest_pair_across_without_hydrogen": {"atoms": "Te–Al", "angstrom": 3.03}, "hydrogens_on_no_anion": 0, "oxygens_with_two_or_more_hydrogens": 0, "silicons_with_under_four_anions": 3, "quench_ps": 13.8, "structure_from_learned_potential": {"lattice_angstrom": [[12.271, 0.0, 0.0], [-6.135, 10.627, 0.0], [0.0, 0.0, 26.817]], "sites_fractional": [["Mo", 0.1863, 0.6588, 0.0666], ["Te", 0.8524, 0.3261, 0.999], ["Te", 0.8542, 0.3232, 0.1319], ["Mo", 0.3534, 0.996, 0.0667], ["Te", 0.0201, 0.6592, 0.9997], ["Te", 0.0203, 0.6587, 0.134], ["Mo", 0.1862, 0.1586, 0.0663], ["Te", 0.8532, 0.8224, 0.0003], ["Te", 0.8532, 0.8256, 0.134], ["Mo", 0.3545, 0.4915, 0.0665], ["Te", 0.0188, 0.1572, 0.9989], ["Te", 0.0179, 0.1577, 0.1323], ["Mo", 0.519, 0.8233, 0.0656], ["Te", 0.1884, 0.4916, 0.0], ["Te", 0.1862, 0.4911, 0.1331], ["Mo", 0.5208, 0.3246, 0.066], ["Te", 0.1857, 0.993, 0.9989], ["Te", 0.186, 0.993, 0.1345], ["Mo", 0.6859, 0.6578, 0.0671], ["Te", 0.3542, 0.3253, 0.9993], ["Te", 0.3549, 0.3248, 0.1328], ["Mo", 0.8526, 0.9907, 0.0657], ["Te", 0.5205, 0.6573, 0.999], ["Te", 0.5193, 0.6585, 0.1336], ["Mo", 0.6854, 0.1583, 0.0651], ["Te", 0.3544, 0.8296, 0.001], ["Te", 0.3538, 0.8268, 0.1327], ["Mo", 0.854, 0.4925, 0.0668], ["Te", 0.5191, 0.1588, 0.9981], ["Te", 0.5216, 0.1596, 0.1335], ["Mo", 0.0211, 0.8263, 0.0671], ["Te", 0.687, 0.4919, 0.9997], ["Te", 0.6866, 0.4905, 0.134], ["Mo", 0.0199, 0.3242, 0.0653], ["Te", 0.6856, 0.9907, 0.9983], ["Te", 0.6834, 0.9896, 0.1304], ["N", 0.7898, 0.9057, 0.8827], ["Al", 0.0821, 0.454, 0.4055], ["N", 0.4155, 0.0432, 0.3277], ["N", 0.6401, 0.5502, 0.2787], ["Si", 0.5247, 0.311, 0.7704], ["N", 0.6149, 0.8491, 0.4754], ["N", 0.2315, 0.6556, 0.8951], ["Si", 0.8442, 0.5533, 0.3871], ["N", 0.7995, 0.4231, 0.5847], ["Al", 0.3683, 0.5903, 0.7042], ["N", 0.2156, 0.5238, 0.4488], ["Si", 0.6637, 0.3391, 0.3641], ["N", 0.4911, 0.848, 0.5976], ["Al", 0.3284, 0.4509, 0.6058], ["Si", 0.251, 0.2708, 0.3709], ["Si", 0.1028, 0.8511, 0.8132], ["N", 0.5539, 0.3117, 0.3155], ["N", 0.1078, 0.8977, 0.646], ["N", 0.2148, 0.6184, 0.7121], ["Si", 0.8527, 0.9794, 0.4009], ["N", 0.3306, 0.3474, 0.5575], ["Si", 0.7243, 0.7119, 0.6794], ["Al", 0.0515, 0.1999, 0.4547], ["N", 0.4998, 0.0543, 0.8335], ["N", 0.6845, 0.2217, 0.3854], ["N", 0.8756, 0.9881, 0.7996], ["Al", 0.201, 0.0747, 0.8865], ["N", 0.3293, 0.0948, 0.4815], ["Si", 0.0181, 0.7274, 0.3156], ["Si", 0.2164, 0.6793, 0.8329], ["Si", 0.3388, 0.1953, 0.7033], ["N", 0.638, 0.7242, 0.8043], ["Al", 0.7109, 0.5002, 0.6036], ["Al", 0.1093, 0.4306, 0.6038], ["N", 0.0295, 0.5022, 0.5181], ["N", 0.4151, 0.4431, 0.3797], ["Al", 0.5632, 0.0614, 0.3656], ["N", 0.1377, 0.0932, 0.5521], ["N", 0.6534, 0.2935, 0.7711], ["N", 0.1994, 0.1569, 0.676], ["Al", 0.3294, 0.5491, 0.3976], ["N", 0.7996, 0.4658, 0.3328], ["Si", 0.3408, 0.723, 0.5796], ["N", 0.6599, 0.4704, 0.3942], ["N", 0.727, 0.8394, 0.386], ["N", 0.4663, 0.7073, 0.3954], ["N", 0.6531, 0.7543, 0.6348], ["N", 0.5228, 0.4155, 0.8139], ["N", 0.0651, 0.2703, 0.5165], ["N", 0.397, 0.5547, 0.7696], ["Al", 0.638, 0.1304, 0.7877], ["Al", 0.4781, 0.8784, 0.4822], ["Al", 0.99, 0.3762, 0.8113], ["N", 0.0552, 0.609, 0.3043], ["Si", 0.1934, 0.6345, 0.327], ["N", 0.9564, 0.8407, 0.8362], ["Al", 0.5031, 0.7382, 0.7781], ["Si", 0.1993, 0.6248, 0.4864], ["Si", 0.4251, 0.0535, 0.7164], ["N", 0.1482, 0.3057, 0.6189], ["N", 0.4223, 0.193, 0.3986], ["N", 0.9663, 0.7096, 0.3802], ["N", 0.2383, 0.7462, 0.6174], ["Al", 0.1855, 0.8478, 0.596], ["Al", 0.8813, 0.0174, 0.2707], ["Al", 0.9268, 0.8862, 0.7633], ["N", 0.8178, 0.2142, 0.7883], ["N", 0.7987, 0.6606, 0.6344], ["Al", 0.5438, 0.4574, 0.3353], ["N", 0.2731, 0.5607, 0.5903], ["Al", 0.9253, 0.1521, 0.7731], ["Si", 0.449, 0.8283, 0.3727], ["Si", 0.4232, 0.0828, 0.5324], ["Al", 0.396, 0.3489, 0.8579], ["Al", 0.7656, 0.7216, 0.2797], ["N", 0.4702, 0.3654, 0.4735], ["N", 0.5664, 0.0594, 0.7212], ["Si", 0.8638, 0.9982, 0.6806], ["Al", 0.5269, 0.228, 0.6236], ["N", 0.4099, 0.5009, 0.6624], ["Al", 0.9198, 0.4469, 0.2968], ["N", 0.2894, 0.2033, 0.3202], ["N", 0.2146, 0.2223, 0.431], ["N", 0.2793, 0.9801, 0.5587], ["Al", 0.3621, 0.0255, 0.4229], ["Si", 0.0932, 0.8013, 0.4284], ["N", 0.967, 0.0522, 0.6281], ["N", 0.4055, 0.1283, 0.6666], ["N", 0.2137, 0.2986, 0.2384], ["N", 0.9755, 0.278, 0.4099], ["Al", 0.1831, 0.4891, 0.8873], ["N", 0.4486, 0.3421, 0.7217], ["Si", 0.1445, 0.6419, 0.6608], ["N", 0.8125, 0.0969, 0.2372], ["Al", 0.369, 0.0863, 0.8309], ["N", 0.7857, 0.2766, 0.6886], ["Si", 0.5363, 0.4731, 0.4298], ["N", 0.054, 0.698, 0.6929], ["Al", 0.8213, 0.283, 0.4304], ["Al", 0.9689, 0.5529, 0.5738], ["Si", 0.483, 0.9156, 0.8255], ["Si", 0.9613, 0.5584, 0.4728], ["N", 0.9667, 0.1393, 0.7102], ["N", 0.7355, 0.0154, 0.6626], ["N", 0.1133, 0.7179, 0.8062], ["N", 0.1594, 0.523, 0.8187], ["N", 0.621, 0.6264, 0.4501], ["Al", 0.062, 0.6058, 0.7518], ["Si", 0.7163, 0.8735, 0.8242], ["N", 0.8142, 0.7879, 0.525], ["N", 0.1527, 0.8668, 0.2983], ["N", 0.0262, 0.3322, 0.8848], ["N", 0.298, 0.9036, 0.718], ["Si", 0.1456, 0.8645, 0.7055], ["Si", 0.6791, 0.1212, 0.6744], ["N", 0.9202, 0.7476, 0.2753], ["Si", 0.9355, 0.9703, 0.8564], ["Si", 0.9496, 0.3117, 0.5277], ["N", 0.2145, 0.9093, 0.3952], ["N", 0.3583, 0.1968, 0.8772], ["N", 0.0278, 0.5095, 0.6318], ["N", 0.5191, 0.0212, 0.5213], ["N", 0.8355, 0.8553, 0.7059], ["N", 0.0819, 0.2817, 0.797], ["N", 0.366, 0.7763, 0.8042], ["Si", 0.2748, 0.9058, 0.3369], ["Al", 0.7713, 0.9353, 0.5049], ["N", 0.9074, 0.0337, 0.4561], ["Al", 0.2462, 0.4442, 0.7974], ["N", 0.0441, 0.0493, 0.2644], ["N", 0.1067, 0.6806, 0.4558], ["N", 0.9335, 0.3068, 0.3066], ["N", 0.5622, 0.3943, 0.6317], ["N", 0.4578, 0.9405, 0.4174], ["Al", 0.9659, 0.7371, 0.6409], ["Al", 0.3429, 0.7859, 0.7291], ["N", 0.6159, 0.9248, 0.8092], ["N", 0.9348, 0.4548, 0.7666], ["Al", 0.6973, 0.4204, 0.273], ["N", 0.7446, 0.8548, 0.281], ["N", 0.5817, 0.9322, 0.338], ["N", 0.3901, 0.1422, 0.7629], ["N", 0.0723, 0.8799, 0.4827], ["Al", 0.8266, 0.2426, 0.2537], ["Al", 0.6981, 0.2603, 0.5504], ["Si", 0.6029, 0.7531, 0.4294], ["N", 0.1192, 0.2461, 0.3384], ["Si", 0.1902, 0.0111, 0.5173], ["N", 0.1989, 0.5165, 0.3522], ["N", 0.8091, 0.2662, 0.4984], ["Si", 0.411, 0.1787, 0.3355], ["N", 0.8644, 0.6255, 0.4845], ["Al", 0.5775, 0.8405, 0.6537], ["Al", 0.053, 0.9092, 0.2654], ["Si", 0.1723, 0.2503, 0.5565], ["Si", 0.7019, 0.9063, 0.3322], ["N", 0.9021, 0.4653, 0.4205], ["N", 0.6416, 0.5473, 0.5479], ["N", 0.7976, 0.372, 0.2438], ["Si", 0.5175, 0.4603, 0.6795], ["Si", 0.7233, 0.634, 0.497], ["Al", 0.4886, 0.3761, 0.5434], ["N", 0.924, 0.282, 0.5906], ["N", 0.0101, 0.7251, 0.5712], ["N", 0.0679, 0.1039, 0.8761], ["N", 0.6337, 0.5839, 0.7153], ["N", 0.2127, 0.9562, 0.8511], ["Al", 0.715, 0.7106, 0.5844], ["Al", 0.8557, 0.1037, 0.6002], ["N", 0.4778, 0.7678, 0.7101], ["Al", 0.1181, 0.0409, 0.6207], ["N", 0.6309, 0.1341, 0.6119], ["N", 0.3281, 0.7428, 0.5149], ["N", 0.263, 0.3851, 0.8656], ["Si", 0.0823, 0.1909, 0.6663], ["Si", 0.9514, 0.7689, 0.5193], ["N", 0.3107, 0.7816, 0.3375], ["Si", 0.9722, 0.23, 0.3482], ["Si", 0.5921, 0.9946, 0.5722], ["Si", 0.162, 0.1908, 0.2859], ["Si", 0.8003, 0.3273, 0.7503], ["Si", 0.3572, 0.2291, 0.4484], ["N", 0.7376, 0.0109, 0.5555], ["Al", 0.8681, 0.3629, 0.6342], ["N", 0.5246, 0.2364, 0.5526], ["N", 0.8653, 0.0573, 0.3453], ["Al", 0.5589, 0.5612, 0.7789], ["Si", 0.1061, 0.2567, 0.8585], ["N", 0.0795, 0.8976, 0.7544], ["H", 0.2483, 0.3888, 0.2498], ["H", 0.1477, 0.2803, 0.212], ["H", 0.734, 0.0303, 0.22], ["H", 0.5781, 0.5409, 0.2511], ["H", 0.2621, 0.72, 0.9225], ["H", 0.755, 0.8479, 0.9124], ["H", 0.9632, 0.2938, 0.9129], ["H", 0.891, 0.7584, 0.852]]}, "structure_after_r2scan": {"lattice_angstrom": [[12.271, 0.0, 0.0], [-6.135, 10.627, 0.0], [0.0, 0.0, 26.817]], "sites_fractional": [["Mo", 0.1863, 0.6553, 0.0653], ["Te", 0.8545, 0.3215, 0.9993], ["Te", 0.8561, 0.319, 0.1304], ["Mo", 0.3588, 0.9953, 0.0655], ["Te", 0.0229, 0.655, 0.9972], ["Te", 0.0237, 0.6546, 0.1345], ["Mo", 0.1874, 0.1552, 0.0652], ["Te", 0.8571, 0.8192, 0.0002], ["Te", 0.856, 0.8208, 0.1321], ["Mo", 0.3606, 0.4902, 0.0657], ["Te", 0.0208, 0.1538, 0.9977], ["Te", 0.0206, 0.1531, 0.1322], ["Mo", 0.522, 0.8165, 0.0644], ["Te", 0.1912, 0.4876, 0.0], ["Te", 0.19, 0.4883, 0.1317], ["Mo", 0.5263, 0.3192, 0.0647], ["Te", 0.1888, 0.99, 0.9982], ["Te", 0.1894, 0.9897, 0.1329], ["Mo", 0.6861, 0.6521, 0.0658], ["Te", 0.3586, 0.3224, 0.9987], ["Te", 0.3599, 0.321, 0.1313], ["Mo", 0.8559, 0.9888, 0.0651], ["Te", 0.5233, 0.6527, 0.9967], ["Te", 0.5226, 0.6541, 0.1338], ["Mo", 0.6842, 0.1516, 0.0646], ["Te", 0.3576, 0.8263, 0.0005], ["Te", 0.3564, 0.823, 0.1313], ["Mo", 0.8589, 0.4921, 0.066], ["Te", 0.523, 0.1553, 0.9956], ["Te", 0.5243, 0.1556, 0.1337], ["Mo", 0.0252, 0.8192, 0.066], ["Te", 0.6914, 0.4888, 0.9981], ["Te", 0.6897, 0.4872, 0.1328], ["Mo", 0.023, 0.3184, 0.0649], ["Te", 0.6879, 0.9863, 0.9972], ["Te", 0.6846, 0.9834, 0.1299], ["N", 0.7895, 0.9026, 0.8837], ["Al", 0.0805, 0.455, 0.4062], ["N", 0.4148, 0.0444, 0.3269], ["N", 0.6382, 0.5507, 0.2787], ["Si", 0.525, 0.3117, 0.7702], ["N", 0.6143, 0.8508, 0.475], ["N", 0.2296, 0.6544, 0.8957], ["Si", 0.8442, 0.5538, 0.3872], ["N", 0.7993, 0.4251, 0.5846], ["Al", 0.3684, 0.591, 0.7051], ["N", 0.2145, 0.5238, 0.4494], ["Si", 0.6631, 0.3403, 0.364], ["N", 0.4902, 0.8487, 0.5978], ["Al", 0.3255, 0.4515, 0.6062], ["Si", 0.2525, 0.2752, 0.3709], ["Si", 0.1033, 0.8508, 0.8132], ["N", 0.5538, 0.3124, 0.3153], ["N", 0.1081, 0.8988, 0.6462], ["N", 0.2147, 0.6196, 0.7125], ["Si", 0.8513, 0.9804, 0.4008], ["N", 0.3292, 0.3507, 0.5568], ["Si", 0.724, 0.7127, 0.6795], ["Al", 0.0502, 0.2004, 0.4547], ["N", 0.5026, 0.0557, 0.8341], ["N", 0.6833, 0.2229, 0.3855], ["N", 0.8756, 0.9883, 0.8006], ["Al", 0.2012, 0.0741, 0.8854], ["N", 0.3278, 0.0961, 0.4816], ["Si", 0.0171, 0.7279, 0.316], ["Si", 0.2165, 0.6793, 0.8332], ["Si", 0.3386, 0.1961, 0.7035], ["N", 0.6397, 0.7223, 0.8047], ["Al", 0.7095, 0.5006, 0.6038], ["Al", 0.1068, 0.4302, 0.6052], ["N", 0.0287, 0.5035, 0.5181], ["N", 0.4131, 0.4419, 0.3796], ["Al", 0.5616, 0.0629, 0.3659], ["N", 0.139, 0.0952, 0.553], ["N", 0.6558, 0.297, 0.7715], ["N", 0.1986, 0.1579, 0.6764], ["Al", 0.328, 0.5507, 0.3985], ["N", 0.7997, 0.4662, 0.3327], ["Si", 0.3395, 0.7232, 0.5801], ["N", 0.6587, 0.4708, 0.394], ["N", 0.7266, 0.8403, 0.3853], ["N", 0.4661, 0.7081, 0.3947], ["N", 0.654, 0.7564, 0.6349], ["N", 0.5225, 0.4147, 0.8143], ["N", 0.0626, 0.2704, 0.5165], ["N", 0.3981, 0.5558, 0.7705], ["Al", 0.6378, 0.1348, 0.7881], ["Al", 0.4768, 0.8781, 0.4829], ["Al", 0.9926, 0.3771, 0.8112], ["N", 0.0547, 0.6102, 0.3043], ["Si", 0.192, 0.6352, 0.3277], ["N", 0.9584, 0.8411, 0.8373], ["Al", 0.5048, 0.739, 0.7792], ["Si", 0.1975, 0.6241, 0.4872], ["Si", 0.4247, 0.0535, 0.7167], ["N", 0.1474, 0.3072, 0.6194], ["N", 0.4187, 0.1914, 0.3985], ["N", 0.9652, 0.7103, 0.3803], ["N", 0.2374, 0.7473, 0.6174], ["Al", 0.184, 0.8479, 0.5959], ["Al", 0.8804, 0.0198, 0.2706], ["Al", 0.9272, 0.8881, 0.7635], ["N", 0.8171, 0.214, 0.7885], ["N", 0.7983, 0.6612, 0.6343], ["Al", 0.5417, 0.4569, 0.3352], ["N", 0.2693, 0.5602, 0.59], ["Al", 0.9249, 0.1522, 0.7737], ["Si", 0.4484, 0.8295, 0.373], ["Si", 0.4221, 0.0827, 0.5326], ["Al", 0.3956, 0.3477, 0.8581], ["Al", 0.7632, 0.7231, 0.2801], ["N", 0.4706, 0.3661, 0.4737], ["N", 0.5667, 0.0611, 0.7218], ["Si", 0.8625, 0.9985, 0.6807], ["Al", 0.5246, 0.2274, 0.6234], ["N", 0.409, 0.5028, 0.6624], ["Al", 0.9194, 0.4477, 0.2964], ["N", 0.2905, 0.2076, 0.3198], ["N", 0.2142, 0.2242, 0.4307], ["N", 0.2774, 0.9783, 0.5577], ["Al", 0.3601, 0.0253, 0.4238], ["Si", 0.0925, 0.8021, 0.4284], ["N", 0.9663, 0.054, 0.6281], ["N", 0.4042, 0.1279, 0.6668], ["N", 0.2119, 0.3019, 0.2385], ["N", 0.9739, 0.2791, 0.4097], ["Al", 0.183, 0.4886, 0.8872], ["N", 0.449, 0.3428, 0.7215], ["Si", 0.1448, 0.6431, 0.6611], ["N", 0.8104, 0.0975, 0.2363], ["Al", 0.3714, 0.0868, 0.8312], ["N", 0.7859, 0.2774, 0.6887], ["Si", 0.5356, 0.4738, 0.4302], ["N", 0.0538, 0.6994, 0.693], ["Al", 0.8195, 0.2839, 0.4308], ["Al", 0.969, 0.555, 0.5742], ["Si", 0.4839, 0.9161, 0.8256], ["Si", 0.9603, 0.5592, 0.473], ["N", 0.9658, 0.1385, 0.7109], ["N", 0.7347, 0.0166, 0.6624], ["N", 0.1126, 0.717, 0.8063], ["N", 0.1612, 0.5234, 0.8191], ["N", 0.6202, 0.6275, 0.4497], ["Al", 0.0624, 0.6069, 0.7515], ["Si", 0.7165, 0.8711, 0.8247], ["N", 0.8131, 0.7891, 0.5249], ["N", 0.152, 0.8673, 0.2983], ["N", 0.0263, 0.3319, 0.8851], ["N", 0.298, 0.9038, 0.7187], ["Si", 0.1461, 0.8655, 0.7059], ["Si", 0.6786, 0.1223, 0.6747], ["N", 0.9185, 0.7498, 0.2767], ["Si", 0.9354, 0.9687, 0.8569], ["Si", 0.9487, 0.3135, 0.5282], ["N", 0.2141, 0.9095, 0.395], ["N", 0.3597, 0.1963, 0.8784], ["N", 0.027, 0.511, 0.6322], ["N", 0.5173, 0.0208, 0.5216], ["N", 0.835, 0.8565, 0.7064], ["N", 0.0826, 0.2815, 0.7975], ["N", 0.3654, 0.777, 0.8046], ["Si", 0.2746, 0.9067, 0.3366], ["Al", 0.7698, 0.9358, 0.5054], ["N", 0.9062, 0.0338, 0.456], ["Al", 0.248, 0.4447, 0.7982], ["N", 0.0439, 0.0521, 0.2646], ["N", 0.1058, 0.6812, 0.4559], ["N", 0.9333, 0.3074, 0.3055], ["N", 0.5586, 0.394, 0.6305], ["N", 0.4561, 0.9413, 0.4175], ["Al", 0.9655, 0.7384, 0.6417], ["Al", 0.3427, 0.7862, 0.7302], ["N", 0.6141, 0.9194, 0.8107], ["N", 0.9381, 0.4548, 0.7662], ["Al", 0.6974, 0.4228, 0.2729], ["N", 0.7433, 0.8574, 0.2804], ["N", 0.581, 0.9342, 0.3385], ["N", 0.3916, 0.1437, 0.7633], ["N", 0.0711, 0.8808, 0.4823], ["Al", 0.8263, 0.2441, 0.2525], ["Al", 0.6977, 0.2624, 0.5508], ["Si", 0.6026, 0.7544, 0.4291], ["N", 0.119, 0.248, 0.3386], ["Si", 0.1887, 0.0121, 0.5175], ["N", 0.1975, 0.517, 0.3526], ["N", 0.8083, 0.2684, 0.4986], ["Si", 0.4104, 0.1798, 0.3354], ["N", 0.8633, 0.6262, 0.4845], ["Al", 0.576, 0.8403, 0.6541], ["Al", 0.0511, 0.9116, 0.2679], ["Si", 0.1712, 0.2526, 0.5568], ["Si", 0.7008, 0.9078, 0.3319], ["N", 0.9023, 0.4667, 0.4204], ["N", 0.6412, 0.5489, 0.5479], ["N", 0.7971, 0.3734, 0.2436], ["Si", 0.5159, 0.4612, 0.6792], ["Si", 0.7221, 0.6351, 0.4972], ["Al", 0.4876, 0.378, 0.5448], ["N", 0.9242, 0.2838, 0.5911], ["N", 0.0097, 0.727, 0.5711], ["N", 0.0681, 0.1032, 0.8767], ["N", 0.6336, 0.5832, 0.715], ["N", 0.2151, 0.9561, 0.8508], ["Al", 0.7149, 0.7111, 0.5848], ["Al", 0.8542, 0.1054, 0.6007], ["N", 0.478, 0.7689, 0.7111], ["Al", 0.1187, 0.0422, 0.6214], ["N", 0.6295, 0.1355, 0.6122], ["N", 0.3274, 0.7429, 0.515], ["N", 0.2632, 0.3844, 0.8664], ["Si", 0.0807, 0.1908, 0.6664], ["Si", 0.9506, 0.77, 0.5195], ["N", 0.3105, 0.7826, 0.3372], ["Si", 0.972, 0.2324, 0.3481], ["Si", 0.5913, 0.996, 0.5726], ["Si", 0.1622, 0.1941, 0.286], ["Si", 0.802, 0.3284, 0.7505], ["Si", 0.3564, 0.2306, 0.4487], ["N", 0.7374, 0.014, 0.5554], ["Al", 0.8669, 0.3648, 0.6345], ["N", 0.5232, 0.2365, 0.5523], ["N", 0.8651, 0.0593, 0.345], ["Al", 0.5587, 0.5604, 0.7788], ["Si", 0.1064, 0.2562, 0.8589], ["N", 0.0793, 0.8985, 0.7549], ["H", 0.2476, 0.3928, 0.2492], ["H", 0.1472, 0.283, 0.2115], ["H", 0.7281, 0.029, 0.2219], ["H", 0.5761, 0.54, 0.2509], ["H", 0.2601, 0.7199, 0.9227], ["H", 0.7558, 0.8383, 0.9113], ["H", 0.9598, 0.2921, 0.9119], ["H", 0.8925, 0.758, 0.8524]]}, "definitions": "The barrier for holes is the channel's valence edge less the insulator's, and that for electrons is the insulator's conduction edge less the channel's. By our own rule, the glass's valence edge passes over one filled level for every 20 anions, which in oxides usually puts it 0.2 to 0.7 eV under the highest, and with nitrogen can put it further. Its conduction edge passes over up to as many empty levels that are spread over fewer than ten atoms.", "run_times": ["r²SCAN and HSE06 on the channel in our DFT code, 2 runs (3 to 12 atoms): 17 to 235 s each on 16 vCPUs (AMD EPYC, Intel Xeon).", "melt, quench and vibrations of the glass with PET-MAD, 6 runs (130 atoms): 1,259 to 3,785 s each on 4 vCPUs (AMD EPYC, Intel Xeon).", "r²SCAN relaxation of the glass in our DFT code, 5 runs (130 atoms): 117 to 394 s each on 16 vCPUs (AMD EPYC, Intel Xeon).", "levels of the glass in our DFT code, once with HSE06 and twice with dielectric-dependent PBE0, 5 runs (130 atoms): 137 to 277 s each on 16 vCPUs (AMD EPYC, Intel Xeon).", "r²SCAN relaxation of the glass in our DFT code, with no result: 255 s on 16 vCPUs (Intel Xeon).", "melt and quench of the film with PET-MAD, 16 runs (197 atoms): 2,802 to 4,890 s each on 4 vCPUs (AMD EPYC).", "relaxation of the sheet on the film with PET-MAD and D3, 16 runs (233 atoms): 451 to 1,094 s each on 4 vCPUs (AMD EPYC).", "r²SCAN+rVV10 relaxation of the stack in our DFT code, 16 runs (233 atoms): 116 to 344 s each on 16 vCPUs (AMD EPYC, Intel Xeon)."]}